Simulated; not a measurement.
{"formula": "NH4Cl", "space_group": "P-43m", "property": "relaxed structure and ground state", "method": {"name": "revPBE", "program": "dft", "in_general": "The crystal is relaxed with density functional theory in a plane-wave PAW code, using revPBE, a GGA functional, with spin. DFT starts from a learned potential's guess (PET-MAD or PET-OMat) where that lies near the starting structure, and from the starting structure too where the guess goes far. A few collinear magnetic orders are tried wherever a moment survives, and the relaxation keeps the starting symmetry unless such an order lowers it. All this is at 0 K, for perfectly ordered crystals, without zero-point energy, spin–orbit coupling, a Hubbard U or long-range dispersion forces.", "caveats": ["At room temperature it is cubic, with its NH₄ ions in two orientations at random. This is the cubic form that it takes when cold, in which they all have the same."]}, "structure": {"cell": {"a": 3.984}, "sites": [["N", "1a", 0, 0, 0], ["H", "4e", 0.1505, 0.1505, 0.1505], ["Cl", "1b", 0.5, 0.5, 0.5]], "relaxed_in": "revPBE", "starting_structure": "a calculated one from the Materials Project", "before_relaxation": {"space_group": "P-43m", "cell": {"a": 3.809}, "sites": [["N", "1a", 0, 0, 0], ["H", "4e", 0.1567, 0.1567, 0.1567], ["Cl", "1b", 0.5, 0.5, 0.5]]}}, "values": {"volume_Å3_per_atom": 10.54, "density_g_per_cm3": 1.4, "formation_energy_eV_per_atom": -0.5, "band_gap_eV": 4.75, "least_direct_gap_eV": 4.79, "magnetic_order": "none"}, "notes_on_the_results": {"notes": ["Relaxed NH₄Cl: space group P-43m, 6 atoms in the primitive cell, 10.54 Å³ per atom, 1.40 g/cm³", "Neighbours: N has 4 H at 1.04 Å. H has 1 N at 1.04 Å, and faces 1 Cl at 2.41 Å (N–H···Cl 180°). Cl has 4 H at 2.41 Å.", "The strongest bonds, judged by their lengths, form separate NH₄ groups and single Cl atoms, and the shortest contact between those is H–Cl at 2.41 Å. Between atoms other than H it is N–Cl at 3.45 Å.", "Formation energy: −0.500 eV per atom, from N₂ molecules, H₂ molecules and Cl₂ molecules.", "Magnetism: no moments survive from a start with parallel spins.", "Band gap (revPBE): 4.75 eV, indirect, from M to Γ. The least direct gap is 4.79 eV, at Γ."]}, "run_times": {"this_calculation": ["revPBE single point (6 atoms, 256 k-points, spin-polarised): 6 s on 4 vCPUs (Intel Xeon).", "revPBE relaxation, 2 runs (6 atoms): 5 s (256 k-points, 8 steps) and 5 s (686 k-points, 2 steps) on 4 vCPUs.", "revPBE single point with band energies, 2 runs (6 atoms, 128 k-points): 4 s (bands at 6 k-points) and 5 s (bands at 45 k-points) on 4 vCPUs (Intel Xeon).", "Together these used 1.7 vCPU-minutes."]}}